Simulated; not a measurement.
{"material": "amorphous As₃₃Se₆₇", "family": "infrared chalcogenide glasses", "design": {"base": "Se", "second": "As", "second_percent": 33, "third": null, "third_percent": 0, "fourth": null, "fourth_percent": 0}, "nominal_atomic_percent": {"As": 33.0, "Se": 67.0}, "method": "A learned potential (a NEP) cooled 6 melts of about 100 atoms (starting temperature 1200 K) at 0.7 K/ps, under 0.3 GPa, and another, PET-MAD, annealed them. r²SCAN+rVV10 then relaxed each glass's atoms and volume at 0 K. The melts were cooled under a load, which was chosen to bring six trial glasses near their measured densities. So fast a quench leaves more disorder than a real glass has, and the composition may really crystallise or unmix. The cells were relaxed in r²SCAN+rVV10 at one k-point, without spin, first by VASP and then more tightly by our DFT code, which moved a cell's atoms by up to 1.32 Å. The density, the neighbours, the spectrum and HSE06's levels are our DFT code's, of the cells as it left them. The moduli, the formation energy and any dielectric constant are VASP's, of the cells as VASP had left them. A cell counts as relaxed if no force is over 0.15 eV/Å. A learned potential proposes how the ions follow a strain or a field, and directions in which it slides are pinned. That can leave one cell's modulus a fifth too high. The moduli are Voigt's averages, an upper bound. Neighbours are counted within 0.4 Å of the sum of their covalent radii but not across four-membered rings, and their means are over the atoms. The mean bond length averages each kind of bond's median. The formation energy is from the elements' crystals and molecules, whose runs had their own cutoff and k-meshes, with no correction. The electrons' responses are plain r²SCAN's. The spectrum is our DFT code's, of independent electrons on a 2×2×2 mesh, with the empty bands raised by HSE06's shift. Tauc's line is fitted where α is 100,000 to 400,000 per cm. The index is at 1550 nm, from that spectrum alone. The index leaves out the defects' absorption, below the Tauc gap or under 0.25 eV in r²SCAN. From that cut up to the foot of the range of Tauc's fit, or to 0.2 eV above the cut if that is higher, ε₂ is capped by a curve of Tauc's form, (1 − cut/E)², which is scaled to meet the spectrum there, so that ε₂ falls to zero with no step. That shape is a choice. The index's standard error holds the cut and the cap still. A nearly gapless cell's index can be a fifth from the others'. The gap between a cell's HSE06 levels is left out where its gap at Γ in r²SCAN+rVV10 is under 0.25 eV, as such a cell may have a lower state with spin. In plain r²SCAN the mean gap of the cells whose HSE06 gaps are given is 1.27 eV at Γ, but 1.16 eV on the spectrum's mesh, so a gap at Γ can overstate a cell's band gap.", "check_against_measurements": {"summary": "Against measurements on chalcogenide films and glasses, this method's mean error, and its root-mean-square error in a change, were: density 3% low and 4% (32 cases, and 1 with no value); Young's modulus 14% low and 20% (32 cases); index 7% high and 11% (18 cases); dielectric constant κ 4% high and 24% (8 cases, and 2 with no value); Tauc gap 22% low and 29% (27 cases). Over amorphous materials of all sorts, they were 1% high and 2% for 50 bond lengths, and 1% high and 13% for 53 coordination numbers. Between like materials the Tauc gap did no better than predicting no change. There were too few cases to judge dielectric constant κ. No formation energy or thermal conductivity was compared. The check didn't have the cap on the spectrum, or our DFT code's relaxation, spectra and levels, so the errors with those are untested.", "properties": {"density": {"bar": "met", "least_change_taken_as_resolved": "10%"}, "Young's modulus": {"bar": "missed, with an error in a change of 20%, against a bar of 13% and 44% for predicting no change", "least_change_taken_as_resolved": "22%"}, "refractive index": {"bar": "missed, with an error in a change of 11%, against a bar of 3.5% and 22% for predicting no change", "least_change_taken_as_resolved": "13%"}, "mean bond length": {"bar": "missed, with an error in a change of 2.7% among films, against a bar of 2% and 22% for predicting no change", "least_change_taken_as_resolved": "4%"}, "mean coordination number": {"bar": "missed, with an error in a change of 13% (15% among films), against a bar of 10% and 69% for predicting no change", "least_change_taken_as_resolved": "17%"}}, "failed": {"Tauc gap, between like materials": "an error in a change of 29%, against a bar of 9% and 24% for predicting no change"}}, "density_g_per_cm3": {"mean": 4.403, "standard_error": 0.025, "cells": 6}, "youngs_modulus_gpa": null, "refractive_index": {"mean": 2.782, "standard_error": 0.024, "cells": 6}, "static_dielectric_constant": {"mean": 10.002, "standard_error": 0.487, "cells": 3}, "tauc_gap_ev": {"mean": 1.624, "standard_error": 0.02, "cells": 6}, "mean_coordination": {"mean": 2.33, "standard_error": 0.005, "cells": 6}, "mean_bond_length_angstrom": {"mean": 2.414, "standard_error": 0.001, "cells": 6}, "formation_energy_ev_per_atom": {"mean": -0.018, "standard_error": 0.004, "cells": 6}, "reuss_lower_bound_on_youngs_modulus_gpa": null, "neighbours": {"As": {"As": {"number": 0.051, "median_distance_angstrom": 2.498}, "Se": {"number": 2.949, "median_distance_angstrom": 2.424}}, "Se": {"As": {"number": 1.453, "median_distance_angstrom": 2.424}, "Se": {"number": 0.547, "median_distance_angstrom": 2.356}}}, "spectrum": {"note": "Near and below the gap it includes the defect states that so fast a quench leaves. There one cell's transition can dominate, and so coarse a mesh can exaggerate it. Points that those lowest transitions dominate are left out.", "photon_energy_ev": [1.1, 1.6, 2.1, 2.6, 3.1, 3.6, 4.1, 4.6], "epsilon_2": [0.297, 0.262, 1.723, 5.02, 7.692, 9.177, 9.487, 9.401]}, "each_cells_hse06_gap_between_levels_at_gamma_ev": [1.379, 1.878, null, 1.877, 1.957, 1.721], "hse06_shift_of_the_spectrum_ev": 0.511, "each_cells_refractive_index": [2.833, 2.707, 2.815, 2.752, 2.733, 2.85], "notes_on_the_results": {"why_null": "Values of youngs_modulus_gpa and reuss_lower_bound_on_youngs_modulus_gpa that aren't known to be sound are left out.", "remarks": ["Cell 3 gave no response to a field. As VASP had left it, its gap in r²SCAN is under 0.25 eV, which is too narrow for a finite field.", "HSE06's highest filled and lowest empty levels at Γ may be a defect's.", "HSE06's shift is how much further apart it puts the six levels on each side of the gap, on average, than r²SCAN does.", "Tauc's line is fitted to the cells' mean r²SCAN spectrum of independent electrons, raised by HSE06's shift, where α is 100,000 to 400,000 cm⁻¹.", "The cells that have a spectrum have a mean density of 4.403 g/cm³.", "The index depends on the place and the shape of its cut. With a linear ramp from 0.2 eV below the cut to 0.2 eV above it, in place of the cap, it would be 2.786."]}, "run_times": ["melt and quench on a learned NEP in LAMMPS, and an anneal on PET-MAD-S 1.6, 6 runs (97 to 103 atoms): 703 to 1,156 s each on 4 vCPUs (AMD EPYC, Intel Xeon).", "r²SCAN+rVV10 relaxation in our DFT code, 6 runs (97 to 103 atoms): 152 to 455 s each on 8 vCPUs (AMD EPYC, Intel Xeon).", "r²SCAN optical spectrum and HSE06 levels in our DFT code, 6 runs (97 to 103 atoms): 105 to 229 s each on 16 vCPUs (AMD EPYC, Intel Xeon)."]}